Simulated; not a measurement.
{"material": "amorphous Zr₄₂Ti₃₄Hf₂₄", "family": "amorphous metals", "design": {"base": "Zr", "second": "Hf", "second_percent": 24, "third": "Ti", "third_percent": 34, "fourth": null, "fourth_percent": 0}, "nominal_atomic_percent": {"Hf": 24.0, "Ti": 34.0, "Zr": 42.0}, "method": "The learned potential PET-MAD-S 1.6 cooled 6 melts of about 100 atoms (starting temperature 2000 to 2200 K) at 16 to 51 K/ps, with its pressure corrected to DFT's, to 45% of their starting temperature, and then to 300 K in a few ps. r²SCAN then relaxed each glass's atoms and volume at 0 K. So fast a quench leaves more disorder than a real glass has, and the composition may really crystallise or unmix. VASP then calculated the cells in r²SCAN at one k-point, without spin. A cell counts as relaxed if no force is over 0.15 eV/Å. A learned potential proposes how the ions follow a strain, and directions in which it slides are pinned. That can leave one cell's modulus a fifth too high. The moduli are Voigt's averages, an upper bound. Neighbours are counted within the mean of their solid-angle shells, and their means are over the atoms. The mean bond length averages each kind of bond's median. In the list of neighbours alone, the pairs of Hf and Zr with any metal are instead counted up to the first minimum in each pair's radial distribution function, pooled over our metallic glasses: 4.02 Å for Hf–Hf, 3.94 Å for Hf–Ti, 4.12 Å for Hf–Zr, 4.06 Å for Ti–Zr and 4.18 Å for Zr–Zr. Those minima are broad, and cutoffs that were 0.1 Å shorter would lower the count around Hf by 3% and Zr by 4%. The longest of those pairs needn't touch. The solid-angle shells leave out a large atom's furthest neighbours, so the mean coordination number is under this list's average of 13.2, and the mean bond length is shorter than it would be over this list's pairs. Counts up to those minima weren't in the check against measurements. The formation energy is from the elements' crystals and molecules, whose runs had their own cutoff and k-meshes, with no correction.", "check_against_measurements": {"summary": "Against measurements on amorphous metals, this method's mean error, and its root-mean-square error in a change, were: density 3% high and 9% (31 cases); Young's modulus 9% low and 17% (58 cases, and 2 with no value). Over amorphous materials of all sorts, they were 1% high and 2% for 50 bond lengths, and 1% high and 13% for 53 coordination numbers. No formation energy or thermal conductivity was compared. Magnetisations were compared almost only for alloys rich in Fe, Co and Ni. The spins start parallel, so a dilute alloy can keep a moment here and really be no ferromagnet, as Co₄₅Y₅₅ did, with 0.12 T.", "properties": {"density": {"bar": "missed, with an error in a change of 9%, against a bar of 5.5% and 80% for predicting no change", "least_change_taken_as_resolved": "10%"}, "Young's modulus": {"bar": "missed, with an error in a change of 17% (20% among films), against a bar of 11% and 81% for predicting no change", "least_change_taken_as_resolved": "22%"}}}, "density_g_per_cm3": {"mean": 7.682, "standard_error": 0.003, "cells": 3}, "youngs_modulus_gpa": null, "mean_coordination": {"mean": 11.953, "standard_error": 0.071, "cells": 3}, "mean_bond_length_angstrom": {"mean": 3.077, "standard_error": 0.003, "cells": 3}, "formation_energy_ev_per_atom": {"mean": 0.143, "standard_error": 0.001, "cells": 3}, "reuss_lower_bound_on_youngs_modulus_gpa": null, "neighbours": {"Hf": {"Hf": {"number": 3.667, "median_distance_angstrom": 3.12}, "Ti": {"number": 4.208, "median_distance_angstrom": 3.041}, "Zr": {"number": 5.375, "median_distance_angstrom": 3.195}}, "Ti": {"Hf": {"number": 2.971, "median_distance_angstrom": 3.041}, "Ti": {"number": 3.706, "median_distance_angstrom": 2.849}, "Zr": {"number": 5.539, "median_distance_angstrom": 3.065}}, "Zr": {"Hf": {"number": 3.071, "median_distance_angstrom": 3.195}, "Ti": {"number": 4.484, "median_distance_angstrom": 3.065}, "Zr": {"number": 6.397, "median_distance_angstrom": 3.229}}}, "notes_on_the_results": {"why_null": "Values of youngs_modulus_gpa and reuss_lower_bound_on_youngs_modulus_gpa that aren't known to be sound are left out.", "remarks": ["1 of the 6 melts showed Bragg peaks at first, and ended amorphous only when cooled again, faster.", "3 of the 6 melts ended with crystallites or stacked layers, and are left out."]}, "run_times": ["melt and quench on the learned potential PET-MAD-S 1.6 (with VASP's single points, to correct its pressure), 6 runs (100 atoms): 6,829 to 22,307 s each on 4 vCPUs (AMD EPYC).", "r²SCAN relaxation in VASP, 3 runs (100 atoms): 1,981 to 3,958 s each on 16 vCPUs (AMD EPYC, Intel Xeon).", "r²SCAN elastic constants in VASP, 3 runs (100 atoms): 2,122 to 3,315 s each on 16 vCPUs (AMD EPYC, Intel Xeon)."]}